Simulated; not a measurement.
{"formula": "BaZnP14", "space_group": "Pnma", "property": "spin–orbit splittings at the band edges", "method": {"name": "r²SCAN with spin–orbit coupling", "program": "dft", "known_error": "In our tests on 11 semiconductors with no atom heavier than tellurium, r²SCAN's split-off energies were typically 5% under the measured ones (in Carrier and Wei, arXiv:cond-mat/0403409), while its gaps are usually too narrow, and its spin splittings have had only one test against measurement (Sakano et al., arXiv:1205.3005)."}, "notes": ["The bands, and so the gap, were made self-consistent with spin–orbit coupling, with no atom moved.", "The crystal has an inversion, which with time reversal keeps every level twofold, so no band's spins are split.", "Coordinates of k are in the reciprocal axes of the conventional cell.", "The remaining notes are on the crystal's structure and ground state.", "The gap in r²SCAN is typically 20 to 30% too narrow, by our tests."], "structure": {"cell": {"a": 12.917, "b": 9.882, "c": 10.828}, "sites": [["Ba", "4c", 0.206, 0.25, 0.056], ["Zn", "4c", 0.3248, 0.25, 0.4938], ["P", "4c", 0.0636, 0.25, 0.7225], ["P", "4c", 0.1797, 0.25, 0.3519], ["P", "4c", 0.4218, 0.25, 0.8932], ["P", "4c", 0.4707, 0.25, 0.3487], ["P", "8d", 0.033, 0.0782, 0.8493], ["P", "8d", 0.0651, 0.5873, 0.7158], ["P", "8d", 0.0786, 0.0804, 0.4111], ["P", "8d", 0.1344, 0.5593, 0.1259], ["P", "8d", 0.1719, 0.5802, 0.3211]], "relaxed_in": "r²SCAN", "starting_structure": "a guess, made by putting other elements into another crystal's structure, and relaxing or resizing it with learned potentials"}, "values": {"r²SCAN_gap_without_the_coupling_eV": 1.34, "r²SCAN_gap_with_the_coupling_eV": 1.34, "valence_top_at": "Γ", "conduction_bottom_at": "near k = (0.29, 0.17, 0.42)", "valence_spin_splitting_meV": 0, "valence_spin_splitting_coefficient_α_eV_Å": 0, "conduction_spin_splitting_meV": 0, "conduction_spin_splitting_coefficient_α_eV_Å": 0}, "ground_state": {"method": "r²SCAN", "program": "dft", "energy_above_hull_meV_per_atom": 0, "magnetic_order": "none"}, "notes_on_the_results": {"notes": ["Without the coupling, neither edge is a threefold level that lies clear of the other bands, so no split-off energy is given."]}, "run_times": {"this_property": ["r²SCAN+SOC single point with band energies (64 atoms, 8 k-points, with a search for the band edges over many further k-points): 74 s on 16 vCPUs (Intel Xeon)."]}}